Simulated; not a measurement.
{"reaction": "InH3(NMe3) → InH3 + NMe3", "what": "Loss of NMe3 from trihydrido(trimethylamine)indium as a neutral molecule, in the gas", "ligands": {"NMe3": "trimethylamine"}, "about": "Each species is calculated as one uncharged molecule in vacuum, in its lowest form found, whatever its form in a real solid, liquid or vapour. Molecules are chosen to fill series, and some have never been made.", "series": ["Loss of NMe3 from MH3(NMe3) as a neutral molecule, in the gas", "Loss of L from InH3L as a neutral molecule, in the gas", "Loss of NMe3 from In(NMe3)Z3 as a neutral molecule, in the gas"], "method": {"program": "The DFT code, in Gaussian basis sets, with all electrons and scalar relativity (X2C).", "structures": "Shapes, conformers and spins were searched with the learned potential OrbMol-v2. The lowest few of each spin were then relaxed in PBE0-D3(BJ), which also gave the harmonic vibrations. That used x2c-TZVPPall on C and H, and the energies' basis on other atoms.", "energies": "Single points on those structures, each with a search for lower electronic states, in x2c-TZVPPall (quadruple zeta from K on) with added diffuse functions, and with no counterpoise correction. Open shells are unrestricted, and so is a singlet where that lowers it. Each species has the spin that is lowest in ωB97M-V, which is the main method. ωB97M(2) is a double hybrid.", "CCSD(T)": "On restricted Hartree–Fock orbitals, in x2c-TZVPPall, plus MP2's change on going to x2c-QZVPPall with added diffuse functions. Hf to Hg instead have cc-pwCVTZ-PP and cc-pwCVQZ-PP, with core potentials. The valence is correlated, with any shells just under it, and the rest is frozen. It isn't extrapolated to a complete basis.", "thermal_terms": "An ideal gas at 1 bar, of rigid rotors with PBE0-D3(BJ)'s unscaled harmonic vibrations. The entropy of modes under about 100 cm⁻¹ is damped by Grimme's formula. Only one conformer counts, so entropies and free energies of floppy molecules are rough. All the methods share these terms, and the spin–orbit shift.", "charges_and_bond_orders": "Intrinsic charges and spin populations come from the DFT code's own form of intrinsic atomic orbitals, and bond orders are Wiberg–Mayer indices in similar orbitals.", "spin_orbit_coupling": "Its shift is that of self-consistent two-component PBE0, in a triple-zeta basis with spin–orbit core potentials on heavy atoms. A light degenerate radical has its first-order lowering instead, and a free F, Cl or Br atom has its hydride's shift plus that lowering (an atom's from the DFT code's built-in PBE atom)."}, "check_against_measurements": "On 25 measured binding enthalpies of neutral ligands (mostly CO on transition metals, and amines and ethers on group 13), ωB97M-V is off by a mean of 13 kJ/mol (12%), and misses the marks that were set beforehand. Its changes between like molecules are 52% off, and 23 of the 27 clear ones have the right sign. The other methods' mean errors are PBE0-D3(BJ) 14% (a miss), r²SCAN-D4 17% (a miss), ωB97M(2) 27% (a miss), CCSD(T) 9.9% on 18. CCSD(T)'s leaves out 2 cases with a free Cu atom or opposed spins, withheld by a rule made after this check showed that such values can be far off.", "check_of_the_search": "Of 139 random reactions that were searched again, with 2.5 times the effort and other random starts, 0 of 263 species and 2 of 32 saddles came out over 4 kJ/mol lower. The largest fall in a barrier was 41 kJ/mol (13%). The reaction enthalpies moved by a mean of 0.1 kJ/mol (0.04%). That leaves out 1 whose repeat hadn't ended.", "products_less_reactants": {"enthalpy_at_298_K_kJ_per_mol": {"ωB97M-V": 90.7, "PBE0-D3(BJ)": 86.9, "r²SCAN-D4": 91.5, "ωB97M(2)": 94.7, "CCSD(T)": 95.4}, "agreement": "The 5 values agree on its sign. They span 9 kJ/mol, or 9% of ωB97M-V's.", "its_parts_kJ_per_mol": {"ωB97M-V electronic energy": 99.5, "spin–orbit shift": -0.2, "PBE0-D3(BJ) zero-point energy": -10.3, "heating to 298 K": 1.6}, "PBE0-D3(BJ)_entropy_at_298_K_J_per_mol_K": 142, "ωB97M-V_Gibbs_energy_at_1_bar_kJ_per_mol": {"298 K": 48, "500 K": 19, "700 K": -9}, "D3(BJ)_dispersion's_part_of_PBE0's_value_kJ_per_mol": 13.5}, "the_broken_bond_in_PBE0-D3(BJ)": {"ligand": "NMe3", "distances_Å": {"In–N": 2.382}, "bond_order": 0.35, "relaxed_force_constant_N_per_m": 73, "ligand's_intrinsic_charge_e": 0.23, "ligand's_Bader_charge_e": 0.1, "electronic_energy_to_part_the_unrelaxed_fragments_kJ_per_mol": 105, "their_relaxation_afterwards_kJ_per_mol": {"the rest": -8, "the ligand": -2}}, "ceilings_on_the_rate": {"method": "A rough ceiling, as no path was searched: the equilibrium constant, times the rate at which the two products would rejoin if every collision of hard spheres 5 Å across did so, and at most kT/h. A barrier to rejoining, a change of spin or the need to line up makes the real rate lower, perhaps by powers of ten. It's the forward rate alone, in the high-pressure limit, so a small molecule at a reactor's pressure can be far slower, and a surface far faster. The rates aren't checked against measurements, and an error of 10 kJ/mol changes one 8-fold at 300 °C. The methods share their entropies, whose error can be tenfold too, and isn't in the spread.", "200 °C": {"log10_of_the_rate_per_s": {"ωB97M-V": 7.2, "PBE0-D3(BJ)": 7.7, "r²SCAN-D4": 7.1, "ωB97M(2)": 6.8, "CCSD(T)": 6.7}, "spread_across_methods_in_powers_of_ten": 0.9, "in_ωB97M-V": {"set_by": "the products' parting", "ΔH_kJ_per_mol": 88, "log10_of_the_prefactor_of_exp(−ΔH/RT)_per_s": 17.0}}, "300 °C": {"log10_of_the_rate_per_s": {"ωB97M-V": 8.9, "PBE0-D3(BJ)": 9.3, "r²SCAN-D4": 8.8, "ωB97M(2)": 8.6, "CCSD(T)": 8.5}, "spread_across_methods_in_powers_of_ten": 0.8, "in_ωB97M-V": {"set_by": "the products' parting", "ΔH_kJ_per_mol": 87, "log10_of_the_prefactor_of_exp(−ΔH/RT)_per_s": 16.9}}, "400 °C": {"log10_of_the_rate_per_s": {"ωB97M-V": 10.1, "PBE0-D3(BJ)": 10.4, "r²SCAN-D4": 10.0, "ωB97M(2)": 9.8, "CCSD(T)": 9.7}, "spread_across_methods_in_powers_of_ten": 0.7, "in_ωB97M-V": {"set_by": "the products' parting", "ΔH_kJ_per_mol": 85, "log10_of_the_prefactor_of_exp(−ΔH/RT)_per_s": 16.7}}}, "species": [{"species": "InH3(NMe3)", "name": "trihydrido(trimethylamine)indium", "formula": "C3H12InN", "spin": "singlet", "starts_relaxed": {"by the learned potential": 32, "by DFT, until clearly higher": 1}, "in_PBE0-D3(BJ)": {"bonds_to_the_centre": [{"ligand": "H", "count": 3, "distances_Å": {"In–H": 1.74}, "bond_order": 0.93, "relaxed_force_constant_N_per_m": 176, "ligand's_intrinsic_charge_e": -0.21}, {"ligand": "NMe3", "count": 1, "distances_Å": {"In–N": 2.382}, "bond_order": 0.35, "relaxed_force_constant_N_per_m": 73, "ligand's_intrinsic_charge_e": 0.23}], "angles_degrees": {"H–In–H": [119], "H–In–N": [96]}, "centre's_charge_e": {"intrinsic": 0.39, "Bader": 1.13}, "dipole_moment_D": 4.31, "highest_filled_level_eV": -7.3, "orbital_gap_eV": 6.86, "zero_point_energy_kJ_per_mol": 369.7, "entropy_at_298_K_J_per_mol_K": 374, "strongest_harmonic_infrared_bands_[cm⁻¹,km/mol]": [[602, 286], [629, 321], [1506, 84], [1749, 672], [3012, 157]], "atoms_Å": "In 0.000 0.000 0.000; H 0.276 -1.013 1.387; H -1.196 -0.486 -1.167; H 0.461 1.676 0.081; C 3.097 -0.436 -0.473; N 1.894 -0.732 -1.245; C 1.915 -0.017 -2.517; C 1.771 -2.169 -1.469; H 3.157 0.636 -0.288; H 3.050 -0.953 0.485; H 3.999 -0.758 -1.010; H 2.775 -0.324 -3.127; H 0.997 -0.224 -3.067; H 1.976 1.056 -2.331; H 2.626 -2.552 -2.042; H 1.725 -2.684 -0.510; H 0.854 -2.374 -2.020"}}, {"species": "InH3", "name": "indium trihydride", "formula": "H3In", "spin": "singlet", "starts_relaxed": {"by the learned potential": 16, "by DFT, until clearly higher": 3}, "in_PBE0-D3(BJ)": {"bonds_to_the_centre": [{"ligand": "H", "count": 3, "distances_Å": {"In–H": 1.725}, "bond_order": 0.94, "relaxed_force_constant_N_per_m": 189, "ligand's_intrinsic_charge_e": -0.18}], "angles_degrees": {"H–In–H": [120]}, "centre's_charge_e": {"intrinsic": 0.55, "Bader": 1.1}, "dipole_moment_D": 0.0, "highest_filled_level_eV": -8.17, "orbital_gap_eV": 6.27, "zero_point_energy_kJ_per_mol": 43.5, "entropy_at_298_K_J_per_mol_K": 229, "strongest_harmonic_infrared_bands_[cm⁻¹,km/mol]": [[603, 333], [622, 185], [1812, 604]], "atoms_Å": "In 0.000 0.000 0.000; H -1.164 -0.651 -1.095; H 1.631 -0.562 -0.040; H -0.467 1.212 1.135"}}, {"species": "NMe3", "name": "trimethylamine", "formula": "C3H9N", "smiles": "CN(C)C", "spin": "singlet"}], "run_times": ["search over shapes, conformers and spins, with the learned potential OrbMol-v2, 3 runs (4 to 17 atoms): 14 to 78 s each on 4 vCPUs (AMD EPYC).", "PBE0-D3(BJ) relaxations and vibrations, in the DFT code (17 atoms): 147 s on 8 vCPUs (AMD EPYC).", "single points in four functionals, with PBE0's charges and bond orders, in the DFT code (17 atoms): 78 s on 8 vCPUs (AMD EPYC).", "PBE0-D3(BJ) relaxations and vibrations, in the DFT code, 2 runs (4 to 13 atoms): 19 to 63 s each on 4 vCPUs (AMD EPYC).", "single points in four functionals, with PBE0's charges and bond orders, in the DFT code, 2 runs (4 to 13 atoms): 23 to 40 s each on 4 vCPUs (AMD EPYC).", "PBE0 single points without and with spin–orbit coupling, in the DFT code, 3 runs (4 to 17 atoms): 5 to 11 s each on 4 vCPUs (AMD EPYC).", "CCSD(T) in a triple-zeta basis, and MP2 in a quadruple-zeta one, in the DFT code (17 atoms): 117 s on 16 vCPUs (AMD EPYC).", "CCSD(T) in a triple-zeta basis, and MP2 in a quadruple-zeta one, in the DFT code (4 atoms): 9 s on 4 vCPUs (AMD EPYC).", "CCSD(T) in a triple-zeta basis, and MP2 in a quadruple-zeta one, in the DFT code (13 atoms): 22 s on 8 vCPUs (AMD EPYC).", "PBE0-D3(BJ) single points of the two unrelaxed fragments, in the DFT code (4 atoms): 7 s on 4 vCPUs (AMD EPYC)."]}